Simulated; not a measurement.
{"formula": "TlAgSrF6", "space_group": "P4_2nm", "property": "band gap", "method": {"name": "HSE06, without phonons or spin–orbit coupling, but for the values that name the coupling", "program": "dft", "known_error": "In our tests on 80 compounds of Cu or Ag, HSE06 missed the measured gap by 0.35 eV on average, and was usually too narrow."}, "notes": ["The change that spin–orbit coupling makes to the gap is from HSE06 made self-consistent with it.", "In our tests on five halides of Tl or Pb, HSE06's gap with the coupling was 0.4 to 1.0 eV narrower than the measured one."], "structure": {"cell": {"a": 5.354, "c": 11.09}, "sites": [["Tl", "2a", 0, 0, 0], ["Ag", "2a", 0, 0, 0.3352], ["Sr", "2a", 0, 0, 0.667], ["F", "4c", 0.1853, 0.1853, 0.8485], ["F", "4c", 0.186, 0.186, 0.1502], ["F", "4c", 0.2136, 0.2136, 0.5049]], "relaxed_in": "r²SCAN", "starting_structure": "a calculated one from the Alexandria database"}, "values": {"band_gap_eV": 2.79, "gap_type": "indirect", "valence_top_at": "X", "conduction_bottom_at": "Γ", "least_direct_gap_eV": 2.93, "least_direct_gap_at": "Γ", "band_gap_with_spin_orbit_eV": 2.74, "least_direct_gap_with_spin_orbit_eV": 2.87}, "ground_state": {"method": "r²SCAN", "program": "dft", "energy_above_hull_meV_per_atom": 80, "band_gap_eV": 1.4, "band_gap_with_spin_orbit_eV": 1.34, "magnetic_order": "none"}, "run_times": {"this_property": ["HSE06 single point with band energies, 2 runs (18 atoms): 15 s (18 k-points, bands at 1 k-point) and 56 s (75 k-points, bands at 6 k-points) on 16 vCPUs (Intel Xeon).", "HSE06+SOC single point with band energies (18 atoms, 18 k-points, bands at 1 k-point): 80 s on 32 vCPUs (Intel Xeon).", "Together these used 62 vCPU-minutes."]}}